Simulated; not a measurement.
{"formula": "C9H12N2O5", "space_group": "P2_1", "property": "orbital make-up of the electronic states", "method": {"name": "r²SCAN+rVV10, with Löwdin's projections of the states", "program": "our DFT code", "known_error": "In our tests on 61 crystals, our DFT code and VASP agreed within 0.05 eV on a centre and 1 point on a share nine times in ten, but another choice of orbitals often changes a share by 10 to 60% of itself, and typically moves a centre by 0.1 eV, or by 0.3 for an early metal's d and 0.7 for a metal's p."}, "notes": ["Our DFT code projects the states on free atoms' orbitals, made orthogonal by Löwdin's method, and our own script averages over energy, so counts and shares are approximate.", "A shell's centre is the mean energy of the middle 80% of its filled states, over all its element's atoms, and its marks are the means around their 10% and 90% points. Its count includes its share of the bonds, so a formally empty shell has one too.", "Energies are from the valence-band top, and states are counted down to −12 eV. A shell may have gaps between its marks, so its centre is a mean and needn't be a level. Weight in a distant band can pull a mark far out, and the centre too.", "The shares of the highest filled and the lowest empty state are means over any states that are degenerate with them. Those within 0.3 eV can differ, since a flatter band nearby can outweigh that state.", "The rest of the states lies in shells that aren't named, such as most elements' outer s, or in no orbital, as between the atoms.", "The remaining notes are on the crystal's structure and ground state.", "In a crystal of molecules, the gap in r²SCAN+rVV10 was typically 35 to 45% narrower than by G₀W₀ in our tests."], "caution": "Some of these results are doubtful; see the notes after them.", "values": {"filled_shells": {"C 2p": {"electrons_per_atom": 2.5, "centre_eV": -4.83, "lower_mark_eV": -9.3, "upper_mark_eV": -1.6}, "H 1s": {"electrons_per_atom": 0.6, "centre_eV": -5.17, "lower_mark_eV": -9.9, "upper_mark_eV": -1.5}, "O 2p": {"electrons_per_atom": 4.7, "centre_eV": -3.09, "lower_mark_eV": -7.2, "upper_mark_eV": -0.3}, "N 2p": {"electrons_per_atom": 3.9, "centre_eV": -6.0, "lower_mark_eV": -11.1, "upper_mark_eV": -1.1}}, "shares_within_0.3_eV_of_the_valence_band_top_percent": {"O 2p": 70, "C 2p": 19, "H 1s": 6, "N 2p": 3, "the rest": 2}, "shares_within_0.3_eV_of_the_conduction_band_bottom_percent": {"C 2p": 62, "O 2p": 32, "H 1s": 1, "the rest": 6}, "shares_of_the_highest_filled_state_percent": {"O 2p": 71, "C 2p": 18, "H 1s": 7, "N 2p": 1, "the rest": 2}, "shares_of_the_lowest_empty_state_percent": {"C 2p": 62, "O 2p": 32, "the rest": 5}}, "structure": {"cell": {"a": 7.314, "b": 6.751, "c": 9.357, "beta": 107.68}, "sites": [["C", "2a", 0.0149, 0, 0.1164], ["C", "2a", 0.0699, 0.4316, 0.7565], ["C", "2a", 0.0764, 0.0115, 0.3914], ["C", "2a", 0.0742, 0.2092, 0.7504], ["C", "2a", 0.1555, 0.1632, 0.1896], ["C", "2a", 0.25, 0.0824, 0.3476], ["C", "2a", 0.2641, 0.527, 0.7884], ["C", "2a", 0.3812, 0.2256, 0.4575], ["C", "2a", 0.4239, 0.2063, 0.8293], ["H", "2a", 0.0105, 0.1363, 0.4311], ["H", "2a", 0.0956, 0.8769, 0.0889], ["H", "2a", 0.096, 0.5463, 0.9849], ["H", "2a", 0.0788, 0.3008, 0.1955], ["H", "2a", 0.112, 0.8982, 0.4785], ["H", "2a", 0.2116, 0.4583, 0.425], ["H", "2a", 0.2477, 0.9646, 0.7752], ["H", "2a", 0.3371, 0.9542, 0.3369], ["H", "2a", 0.3544, 0.3182, 0.1358], ["H", "2a", 0.4662, 0.145, 0.5568], ["H", "2a", 0.4843, 0.2892, 0.4055], ["H", "2a", 0.4493, 0.9838, 0.1296], ["O", "2a", 0.0751, 0.614, 0.2815], ["O", "2a", 0.2838, 0.7056, 0.7778], ["O", "2a", 0.2822, 0.3768, 0.5096], ["O", "2a", 0.2836, 0.1956, 0.1037], ["O", "2a", 0.4271, 0.6111, 0.14], ["N", "2a", 0.2471, 0.1163, 0.7788], ["N", "2a", 0.4222, 0.4088, 0.8415]], "relaxed_in": "r²SCAN+rVV10", "starting_structure": "a measured one from the Crystallography Open Database"}, "ground_state": {"method": "r²SCAN+rVV10", "program": "our DFT code", "energy_above_hull_meV_per_atom": 161, "magnetic_order": "none"}, "notes_on_the_results": {"notes": ["What a shell has below the lowest energy that is counted, as in the 2s bands of N, O and F, is left out, so its count can be short. That limit may run through a band here, so the marks and centres of N 2p may depend on it.", "The remaining notes are on the crystal's structure and ground state.", "Its volume ends 6% smaller than in the measured structure from which it began. The calculation leaves out thermal and zero-point expansion."]}, "run_times": {"this_property": ["Our DFT code, r²SCAN+rVV10 single point with density of states (56 atoms, 48 k-points, 448-point k-mesh for the density of states): 2.6 min on 16 vCPUs (Intel Xeon)."]}}